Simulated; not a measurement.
{"formula": "Rb2S5", "space_group": "P2_12_12_1", "property": "surface energy and band edges", "of": {"face": "(0 0 1)", "termination": "Rb, with S at 0.14 Å beneath it as cut"}, "method": {"name": "r²SCAN+rVV10 on a slab, with HSE06 for the band edges that are marked so", "program": "dft", "known_error": "In our tests on ten faces, ionisation energies were on average 0.4 eV off in HSE06 and 0.8 in r²SCAN, and up to 1.1 and 1.7 too low (MgO), and seven faces' affinities 0.3 and 0.4 eV off on average, and up to 0.9 and 1.2; the surface energy is untested."}, "notes": ["The cut breaks 26.8 Rb–S (3.37 to 3.66 Å) bonds per nm², for the two new faces together.", "The slab is bare and stoichiometric. A learned potential (PET-OMat) chose its cut and starting positions, from which r²SCAN+rVV10 relaxed it, with its middle held. A reconstruction may have been missed.", "The remaining notes are on the crystal's structure and ground state.", "The gap in r²SCAN+rVV10 is typically 20 to 30% too narrow, by our tests."], "caution": "The crystal's structure or ground state is in some doubt; see the notes after the results.", "values": {"surface_energy_J_per_m2": 0.32, "ionisation_energy_eV": 3.7, "electron_affinity_eV": 1.74, "ionisation_energy_hse06_eV": 4.14, "electron_affinity_hse06_eV": 1.41, "gap_at_face_eV": 1.96, "tensile_surface_stress_averaged_over_directions_N_per_m": 0.2, "outer_atoms_move_out_from_slab_middle_A": {"Rb": 0.0}}, "structure": {"cell": {"a": 6.55, "b": 6.832, "c": 17.377}, "sites": [["Rb", "4a", 0.0782, 0.2528, 0.1609], ["Rb", "4a", 0.1113, 0.419, 0.5151], ["S", "4a", 0.0499, 0.7564, 0.1574], ["S", "4a", 0.0584, 0.6123, 0.8043], ["S", "4a", 0.071, 0.3705, 0.8771], ["S", "4a", 0.0883, 0.9211, 0.5233], ["S", "4a", 0.2499, 0.8287, 0.8487]], "relaxed_in": "r²SCAN+rVV10", "starting_structure": "a calculated one from the Materials Project", "slab": {"atoms": 56, "thickness_A": 34.8, "surface_cell": {"a": 6.83, "b": 6.55, "gamma": 90.0}}}, "ground_state": {"method": "r²SCAN+rVV10", "program": "dft", "energy_above_hull_meV_per_atom": 0, "magnetic_order": "none"}, "notes_on_the_results": {"notes": ["Another cut of this face gives 0.21 J/m².", "The remaining notes are on the crystal's structure and ground state.", "The crystal's relaxation moved far from the starting structure.", "Learned potentials relaxed some other structures of this formula and put them higher, and DFT didn't calculate them, so one may still be lower."]}, "run_times": {"this_property": ["The learned potential PET-OMat, first guess at the structure, which DFT may not use (28 atoms): 14 s on 4 vCPUs (Intel Xeon).", "The learned potential PET-OMat, screening and relaxations of candidate slabs, 3 runs (at most 128 atoms): from 2.1 min (1 face) to 10 min (13 faces) on 16 vCPUs, summing to 15 min.", "r²SCAN+rVV10 relaxation in a fixed cell, 12 runs (cell with vacuum): from 16 s (28 atoms, 9 k-points, 6 steps) to 2.0 min (84 atoms, 8 k-points, 8 steps) on 16 vCPUs, summing to 11 min.", "r²SCAN+rVV10 single point, 19 runs: from 9 s (28 atoms, 32 k-points) to 76 s (84 atoms, 8 k-points, cell with vacuum) on 16 vCPUs, summing to 10 min.", "r²SCAN+rVV10 single point, 2 runs (28 atoms, 4 k-points, cell with vacuum): 17 s each on 4 vCPUs (AMD EPYC).", "r²SCAN+rVV10 single point with band energies, 6 runs (cell with vacuum): from 47 s (56 atoms, 12 k-points, bands at 16 k-points) to 2.2 min (84 atoms, 8 k-points, bands at 14 k-points) on 16 vCPUs, summing to 9.4 min.", "r²SCAN+rVV10 single point with band energies, 2 runs (28 atoms, bands at 1 k-point): 19 s (12 k-points) and 24 s (18 k-points) on 4 vCPUs (AMD EPYC).", "HSE06 single point with band energies (28 atoms, 18 k-points, bands at 4 k-points): 33 s on 32 vCPUs (AMD EPYC).", "HSE06 single point, 5 runs (cell with vacuum): from 19 s (28 atoms, 4 k-points) to 2.1 min (56 atoms, 3 k-points) on 16 vCPUs (AMD EPYC), summing to 5.2 min.", "Together these used 14 vCPU-hours.", "These runs were for 6 cuts of its faces together."]}}